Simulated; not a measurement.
{"formula": "Sc2HfAs2", "space_group": "P4/mbm", "property": "Bader charges", "method": {"name": "r²SCAN, with Bader's analysis of the density", "program": "our DFT code", "known_error": "In our tests on over 100 crystals, our DFT code's and VASP's mean charges of an element differed by 0.01 e in the median, and by about 0.3 e at most, in perchlorates, where our DFT code's match a calculation with all the electrons."}, "notes": ["A Bader charge is not an oxidation state: in a salt it's usually smaller, and in an alloy it also counts how the atoms share the space.", "Our own script averages the atoms' charges, and gives any maximum of the density on a bond between two like atoms of a non-metal or metalloid to those atoms.", "Electrons between the atoms, as in an electride, count as an atom's unless the density has a maximum there.", "The values leave out spin–orbit coupling."], "caution": "The crystal's structure or ground state is in some doubt; see the notes after the results.", "values": {"mean_charges_e": {"Sc": 1.47, "Hf": 0.72, "As": -1.83}, "mean_basin_volumes_Å3": {"Sc": 11.6, "Hf": 21.2, "As": 26.1}}, "structure": {"cell": {"a": 7.218, "c": 3.713}, "sites": [["Sc", "4g", 0.1541, 0.6541, 0], ["Hf", "2b", 0, 0, 0.5], ["As", "4h", 0.3487, 0.8487, 0.5]], "relaxed_in": "r²SCAN", "starting_structure": "a calculated one from the Alexandria database"}, "ground_state": {"method": "r²SCAN", "program": "our DFT code", "energy_above_hull_meV_per_atom": 105, "magnetic_order": "antiferromagnetic"}, "notes_on_the_results": {"notes": ["The remaining notes are on the crystal's structure and ground state.", "DFT often gives a metal weak moments that the real one lacks, so this one's may not be real."]}, "run_times": {"this_property": ["Our DFT code, r²SCAN single point with Bader charges (10 atoms, 448 k-points, spin-polarised): 47 s on 16 vCPUs (AMD EPYC)."]}}